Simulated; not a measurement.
{"formula": "Na2SrGeS4", "space_group": "R3c", "property": "effective masses", "method": {"name": "r²SCAN without spin–orbit coupling or phonons, as the bare bands' conductivity masses, averaged over each edge's carriers at 300 K", "program": "The DFT code and BoltzTraP2 26.3.1", "known_error": "We have no test on bands as narrow as its holes', whose masses depend strongly on the functional, and whose real carriers often hop as small polarons, while in our tests the electrons' masses of 12 semiconductors were 8% off HSE06's."}, "notes": ["A carrier's mass is the harmonic mean over directions.", "The distance to the next band is the least at one k-point, among the states within 0.1 eV of the edge.", "A density-of-states mass gives the effective density of states at 300 K, and can lie under the conductivity mass where a band isn't parabolic.", "The remaining notes are on the crystal's structure and ground state.", "The gap in r²SCAN is typically 20 to 30% too narrow, by our tests."], "values": {"electron_mass_mₑ": 1.4, "electron_masses_by_direction_mₑ": {"in the ab plane": 1.2, "along c": 1.8}, "electron_density_of_states_mass_mₑ": 1.2, "effective_density_of_conduction_states_at_300_K_per_cm3": 3.5e+19, "conduction_bottom_at": "Γ", "distance_to_the_next_conduction_band_eV": 0.07, "hole_mass_mₑ": 4.3, "hole_masses_by_direction_mₑ": {"in the ab plane": 5.1, "along c": 3.2}, "hole_density_of_states_mass_mₑ": 3.5, "effective_density_of_valence_states_at_300_K_per_cm3": 1.6e+20, "valence_top_at": "Γ", "distance_to_the_next_valence_band_eV": 0.0}, "structure": {"cell": {"a": 23.673, "c": 6.948}, "sites": [["Na", "18b", 0.0064, 0.4648, 0], ["Na", "18b", 0.0673, 0.358, 0.8134], ["Sr", "18b", 0.145, 0.0103, 0.2739], ["Ge", "18b", -0.0003, 0.191, 0.7778], ["S", "18b", 0.002, 0.2532, 0.5322], ["S", "18b", 0.0082, 0.1064, 0.6821], ["S", "18b", 0.0741, 0.2534, 0.9915], ["S", "18b", 0.1852, 0.4258, 0.6112]], "relaxed_in": "r²SCAN", "starting_structure": "a measured one from the Crystallography Open Database"}, "ground_state": {"method": "r²SCAN", "program": "dft", "energy_above_hull_meV_per_atom": 0, "magnetic_order": "none"}, "run_times": {"this_property": ["r²SCAN single point with band energies, 6 runs (48 atoms, 8 k-points): from 38 s (bands at 12 k-points) to 6.4 min (bands at 320 k-points) on 16 vCPUs (AMD EPYC), summing to 20 min.", "BoltzTraP2, band interpolation and Boltzmann transport (48 atoms, 19 bands, 335 irreducible k-points): 7 s on 4 vCPUs (AMD EPYC).", "Together these used 5.3 vCPU-hours."]}}